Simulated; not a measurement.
{"formula": "BaGd2S4", "space_group": "Pnma", "property": "effective masses", "method": {"name": "r²SCAN+rVV10 without spin–orbit coupling or phonons, as the bare bands' conductivity masses, averaged over each edge's carriers at 300 K", "program": "The DFT code and BoltzTraP2 26.3.1", "known_error": "We have no test on magnets, whose masses depend strongly on the functional."}, "notes": ["A carrier's mass is the harmonic mean over directions.", "The distance to the next band is the least at one k-point, among the states within 0.1 eV of the edge.", "Spin–orbit coupling on its heavy atoms can change the masses markedly.", "The moments are held in their order, which a real crystal may have lost at 300 K. Another order, even of nearly the same energy, can halve or double a heavy mass.", "The remaining notes are on the crystal's structure and ground state.", "The gap in r²SCAN+rVV10 is typically 20 to 30% too narrow, by our tests.", "r²SCAN+rVV10 can choose the wrong magnetic order, or give one to a crystal that really has none."], "caution": "The crystal's structure or ground state is in some doubt; see the notes after the results.", "structure": {"cell": {"a": 12.236, "b": 4.077, "c": 14.593}, "sites": [["Ba", "4c", 0.2442, 0.25, 0.1605], ["Gd", "4c", 0.0717, 0.25, 0.3919], ["Gd", "4c", 0.0777, 0.25, 0.8972], ["S", "4c", 0.0798, 0.25, 0.5786], ["S", "4c", 0.2908, 0.25, 0.8318], ["S", "4c", 0.3725, 0.25, 0.5224], ["S", "4c", 0.4804, 0.25, 0.2827]], "relaxed_in": "r²SCAN+rVV10", "starting_structure": "a calculated one from the Materials Project"}, "values": {"electron_mass_mₑ": 0.58, "electron_masses_by_direction_mₑ": {"along b": 0.35, "along c": 0.71, "along a": 1.1}, "electron_density_of_states_mass_mₑ": 0.63, "effective_density_of_conduction_states_at_300_K_per_cm3": 1.3e+19, "conduction_bottom_at": "Γ", "distance_to_the_next_conduction_band_of_its_spin_eV": 0.23, "hole_mass_mₑ": 1.2, "hole_masses_by_direction_mₑ": {"along a": 0.63, "along c": 1.8, "along b": 2.5}, "hole_density_of_states_mass_mₑ": 1.5, "effective_density_of_valence_states_at_300_K_per_cm3": 4.8e+19, "valence_top_at": "Γ", "distance_to_the_next_valence_band_of_its_spin_eV": 0.0}, "ground_state": {"method": "r²SCAN+rVV10", "program": "dft", "energy_above_hull_meV_per_atom": 0, "magnetic_order": "antiferromagnetic", "kind_of_order_is_decided_in_this_method": false}, "notes_on_the_results": {"notes": ["The remaining notes are on the crystal's structure and ground state.", "The magnetic order is undecided, since the lowest states are too close to rank with confidence.", "The gap depends on the order: in r²SCAN+rVV10 and on the same k-points, another state, with a net moment of 3.5 μB per formula unit, has a gap that is 0.06 eV narrower."]}, "run_times": {"this_property": ["r²SCAN+rVV10 single point with band energies, 9 runs (28 atoms, 72 k-points, spin-polarised): from 43 s (bands at 1 k-point) to 6.8 min (bands at 160 k-points) on 16 vCPUs (AMD EPYC), summing to 36 min.", "BoltzTraP2, band interpolation and Boltzmann transport (28 atoms, 18 bands, 396 irreducible k-points): 13 s on 4 vCPUs (Intel Xeon).", "Together these used 9.6 vCPU-hours."]}}